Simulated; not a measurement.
{"formula": "TiSe2", "space_group": "P-3m1", "property": "the elastic constants, and the bulk, shear and Young's moduli", "method": {"name": "small strains, starting from the crystal as relaxed in optB88-vdW", "program": "VASP 6.6.1", "run_in": "optB88-vdW", "as_run": ["VASP strained the relaxed crystal, in optB88-vdW."], "by_quantity": ["bulk modulus: optB88-vdW, Hill's mean"], "in_general": "The cell is strained slightly along each independent direction, its atoms are relaxed, and the elastic constants are read from the stresses, in the ground state's own method and magnetic order. The moduli are Hill's means for a dense polycrystal at 0 K. They say how a perfect crystal gives at first, and nothing of when it yields or breaks. Our DFT code, VASP or ABINIT gives the forces and stresses, and our own scripts fit the constants to them. Outside our DFT code they also relax the atoms, and they correct VASP's stress for its cutoff."}, "notes": ["VASP strained the relaxed crystal, in optB88-vdW."], "caution": "Some of these results are doubtful; see the notes after them.", "structure": {"cell": {"a": 3.551, "c": 6.083}, "sites": [["Ti", "1a", 0, 0, 0], ["Se", "2d", "1/3", "2/3", 0.2537]], "relaxed_in": "optB88-vdW", "starting_structure": "a measured one from the Crystallography Open Database"}, "values": {"bulk_modulus_in_GPa": 36, "shear_modulus_in_GPa": 24, "Young's_modulus_in_GPa": 58}, "notes_on_the_results": {"notes": ["Elastic constants in GPa (atoms relaxed under strains of about 2%, x along a and y in the plane of a and b): C₁₁ = 109, C₁₂ = 25.3, C₁₃ = 15.4, C₃₃ = 39.1, C₄₄ = 13.6, C₁₄ = −4.4.", "A polycrystal, by Hill's mean: bulk modulus 36.4 GPa, shear modulus 23.6 GPa, Young's modulus 58.1 GPa, Poisson's ratio 0.23. The crystal is so anisotropic that the mean is only a rough guide, since Reuss's and Voigt's bounds put the shear modulus between 19.8 and 27.3 GPa."]}, "run_times": {"this_calculation": ["The learned potential PET-OMat, finite-difference Hessian to precondition DFT's relaxation, 4 runs (3 atoms): 11 s each on 4 vCPUs (AMD EPYC), summing to 44 s.", "VASP, optB88-vdW relaxation in a fixed cell for the elastic constants, 4 runs (3 atoms, 5,292 k-points, 3 steps): 6.3 to 8.1 min each on 16 vCPUs, summing to 30 min.", "Together these used 8.1 vCPU-hours."]}}